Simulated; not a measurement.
{"formula": "MgInGaTe4", "space_group": "I-4", "property": "surface energy and band edges", "of": {"face": "(1 0 3)", "terminations": ["Te, with Mg at 0.53 Å beneath it as cut", "In, with Te at 0.23 Å beneath it as cut"]}, "method": {"name": "r²SCAN+rVV10 on a slab", "program": "dft"}, "notes": ["The cut breaks 2.9 In–Te (2.81 Å), 1.5 Ga–Te (2.63 Å) and 1.5 Mg–Te (2.81 Å) bonds per nm², for the two new faces together.", "The slab's two sides differ, so its energy and stress are their means, and any pair of numbers is in the order of the terminations.", "The slab is bare and stoichiometric. A learned potential (PET-OMat) chose its cut.", "The values leave out spin–orbit coupling.", "The remaining notes are on the crystal's structure and ground state.", "The gap in r²SCAN+rVV10 is typically 20 to 30% too narrow, by our tests.", "With spin–orbit coupling a gap in r²SCAN+rVV10 is usually too narrow, so it needn't be nearer the real one than the gap without."], "caution": "Some of these results are doubtful; see the notes after them.", "values": {"mean_surface_energy_J_per_m2": null, "ionisation_energy_eV": null, "electron_affinity_eV": null}, "structure": {"cell": {"a": 6.189, "c": 12.177}, "sites": [["Mg", "2a", 0, 0, 0], ["In", "2c", 0, 0.5, 0.25], ["Ga", "2b", 0, 0, 0.5], ["Te", "8g", 0.2128, 0.2621, 0.6313]], "relaxed_in": "r²SCAN+rVV10", "starting_structure": "a calculated one, made by putting other elements into a structure from the Materials Project or the Crystallography Open Database and relaxing it with the learned potential PET-OMat", "slab": {"atoms": 42, "thickness_A": 20.4, "surface_cell": {"a": 6.19, "b": 11.53, "gamma": 105.6}}}, "ground_state": {"method": "r²SCAN+rVV10", "program": "dft", "energy_above_hull_meV_per_atom": 0, "magnetic_order": "none"}, "notes_on_the_results": {"notes": ["As cut, the slab has an electric field inside, from a polar cut or from charge that passes between its sides, and it wasn't relaxed. Another termination of this face needn't have one. Such a field tilts a slab's levels, and makes its energy depend on its thickness. So its figures are unreliable, and none is given as a value."], "on_the_method": {"known_error": "None applies, since it gives no value."}}, "run_times": {"this_property": ["The learned potential PET-OMat, first guess at the structure, which DFT may not use (7 atoms): 11 s on 4 vCPUs (AMD EPYC).", "The learned potential PET-OMat, screening and relaxations of candidate slabs, 4 runs (at most 128 atoms): from 77 s (1 face) to 5.6 min (14 faces) on 16 vCPUs (AMD EPYC), summing to 10 min.", "r²SCAN+rVV10 single point, 27 runs: from 15 s (42 atoms, 4 k-points, cell with vacuum) to 3.5 min (42 atoms, 64 k-points, cell with vacuum) on 16 vCPUs (AMD EPYC), summing to 30 min.", "r²SCAN+rVV10 single point, 7 runs: from 7 s (7 atoms, 4×4×4 k-mesh) to 32 s (14 atoms, 40 k-points) on 4 vCPUs, summing to 1.8 min.", "r²SCAN+rVV10 relaxation in a fixed cell, 4 runs (cell with vacuum): from 47 s (42 atoms, 4 k-points, 7 steps) to 2.5 min (56 atoms, 9 k-points, 7 steps) on 16 vCPUs (AMD EPYC), summing to 5.7 min.", "r²SCAN+rVV10 single point with band energies, 2 runs (cell with vacuum): 2.0 min (56 atoms, 16 k-points, bands at 20 k-points) and 4.7 min (84 atoms, 6 k-points, bands at 14 k-points) on 16 vCPUs (AMD EPYC).", "r²SCAN+rVV10 single point with band energies, 2 runs (7 atoms, bands at 1 k-point): 10 s (4×4×4 k-mesh) and 11 s (32 k-points) on 4 vCPUs.", "HSE06 single point with band energies (7 atoms, 4×4×4 k-mesh, bands at 2 k-points): 24 s on 16 vCPUs (AMD EPYC).", "HSE06 single point, 2 runs (cell with vacuum): 2.0 min (56 atoms, 2 k-points) and 2.0 min (42 atoms, 4 k-points) on 16 vCPUs (AMD EPYC).", "Together these used 16 vCPU-hours.", "These runs were for 8 cuts of its faces together."]}}